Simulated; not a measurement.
{"material": "amorphous SiO₂/largely crystalline HfO₂ with an oxide layer of 50% Ca and 50% Pr", "family": "dipole layers between amorphous silica and largely crystalline hafnia", "design": {"dopant": "Pr", "codopant": "Ca", "share": 50}, "added_cations_1e14_per_cm2": {"Ca": 3.63, "Pr": 3.63}, "method": "Learned potentials made this structure. NEP89 quenched the two films, and PET-MAD relaxed them, and then, with every mass set to 25 u, melted the middle of the stack at 5000 K, held it at 3200 K for 4.5 ps, cooled it to 1400 K in 9 ps and then to 100 K, and relaxed it. r²SCAN in our DFT code at 500 eV (PAW, Γ point, dipole correction) then relaxed it for up to 12 steps, towards 0.12 eV/Å. Atoms tagged 0 stayed where the potentials put them, and those tagged 2 moved as one body. The undoped stacks' and crystalline oxides' values were calculated beforehand in our DFT code, with the same PAW files. A threshold shift is the vacuum step of a blank, which is the same stack with a layer of HfO₂, less this stack's. The learned potential is poor for open 4f shells, so it melted La in place of Pr, and only the DFT relaxation tells the two apart. There Pr is trivalent, with its 4f electrons held in the core, so their levels are left out of the gap.", "check_against_measurements": "This method missed its check: for six elements, differences between mean shifts were 0.32 V off, where 0.25 was allowed and predicting no change gives 0.44. That supports a large change's direction, and not its size. The other quantities are unchecked. No measured shift was compared for Ca. No measured shift was compared for Pr.", "limits": "There is no silicon channel, gate metal or fixed charge, and the layer was put at the interface by hand. The potentials have no explicit long-range electrostatics. PET-MAD's energies favour large dipoles more than r²SCAN's do, so it probably exaggerates differences between layers. The slab's free faces can set its gap. The melt's height is fixed by an assumed volume for each oxide, which the added thickness mostly repeats.", "note": "This is one small glass. Its step scatters from glass to glass by 0.6 to 1.2 V, depending on the layer, so only the mean of many is a prediction. A state's shares are as our DFT code divides it among the atoms, and another division would give other shares.", "caution": "Some of these results are doubtful; see the notes after them.", "zero_of_the_shifts": "The blank only adds HfO₂ to HfO₂, which should shift nothing, yet its vacuum step lies 0.26 ± 0.05 V from that of the stack with no layer, for an unknown cause. So the zero of these shifts is unsure by about that much, and those from the blank were mostly more negative than the measured ones.", "threshold_shift_of_all_cells_V": {"mean": -0.807, "standard_error": 0.086, "cells": 125, "mean_from_the_stack_with_no_layer": -0.549}, "r2SCAN": {"vacuum_step_hafnia_less_silica_eV": -1.079, "slab_gap_eV": 3.757, "highest_filled_state_shares": {"O": 0.95, "Si": 0.04, "Hf": 0.0, "Pr": 0.0, "Ca": 0.01}, "lowest_empty_state_shares": {"O": 0.47, "Si": 0.0, "Hf": 0.44, "Pr": 0.08, "Ca": 0.01}, "threshold_shift_V": -0.566, "largest_force_left_eV_per_angstrom": 0.104, "dopants": {"Ca": {"effective_coordination_number": 4.37, "oxygen_bond_angstrom": 2.344, "share_of_its_oxygens_on_Si": 0.44, "share_of_its_oxygens_on_Hf": 0.56}, "Pr": {"effective_coordination_number": 5.65, "oxygen_bond_angstrom": 2.415, "share_of_its_oxygens_on_Si": 0.3, "share_of_its_oxygens_on_Hf": 0.74}}, "Si_O_Si_bridges": 43, "oxygens_on_one_Si": 10, "O_O_bonds": 0}, "structure_from_the_learned_potentials": {"cell_angstrom": [10.5, 10.5, 29.0], "elements": "O O O O O O Si Si Si O O O Si O Si Si Si Si O O O O O Si O O O Si O O Si O O O Si O O O Si O O Si O O O O O Si Si O Si O O O O O Si O O Si O Si O Si Si Si O O Si O O O O Hf Hf O Hf Hf O O Hf O O O Hf O O O O O O O Hf O Hf O O O O O Hf Hf O O O Hf Hf Hf O Hf O Hf O O O Hf O Hf O O O O O Hf O O O O O Hf O O Hf O Hf O O O Hf O O Hf Hf O O O Pr Ca Pr O Pr Ca O Ca O O O O O Pr O Ca", "tags": "110011000000110100011000011101011011011011000001000010111000010101010111122221121222212121222121212221222112111121121212212111122212111111112212111111111111111111", "positions_angstrom": [[4.932, 4.289, 14.755], [3.26, 4.651, 10.217], [2.245, 6.961, 5.922], [9.739, 0.756, 5.136], [1.186, 1.315, 11.042], [7.55, 10.306, 9.652], [4.377, 3.445, 6.704], [8.325, 4.834, 6.484], [2.793, 5.748, 6.851], [3.972, 4.904, 6.072], [1.731, 2.239, 8.774], [9.006, 8.667, 5.464], [5.123, 10.272, 12.088], [4.736, 8.732, 12.531], [6.05, 4.673, 8.712], [8.512, 0.835, 10.423], [5.438, 9.182, 6.54], [8.047, 7.608, 6.261], [8.058, 1.578, 6.907], [3.345, 3.778, 12.856], [3.501, 7.213, 10.764], [2.16, 9.079, 7.673], [0.265, 2.458, 6.712], [9.608, 6.411, 8.495], [4.755, 3.789, 8.264], [6.877, 3.825, 9.81], [2.887, 7.302, 13.538], [0.596, 10.252, 11.231], [3.973, 8.956, 5.865], [0.166, 3.698, 10.438], [6.451, 1.424, 6.784], [9.591, 1.558, 9.418], [4.963, 6.096, 12.735], [10.213, 9.863, 7.343], [9.902, 4.924, 11.223], [0.277, 5.385, 12.463], [1.187, 9.284, 5.265], [5.479, 5.99, 9.434], [4.715, 4.546, 13.114], [9.506, 5.06, 7.597], [9.545, 6.049, 10.074], [4.19, 4.701, 16.193], [5.422, 9.258, 8.183], [1.712, 4.614, 7.322], [3.032, 2.526, 6.59], [6.487, 8.022, 6.134], [5.645, 2.652, 6.072], [3.813, 6.018, 9.669], [9.346, 2.083, 6.046], [3.34, 6.514, 8.163], [2.411, 8.58, 6.137], [6.914, 4.845, 7.331], [7.771, 1.978, 11.321], [8.411, 7.38, 7.87], [0.639, 9.526, 9.784], [9.463, 0.035, 11.491], [0.49, 2.24, 9.875], [0.404, 7.352, 8.266], [8.251, 6.157, 5.547], [1.647, 2.975, 7.345], [6.047, 0.08, 5.981], [3.935, 7.345, 12.314], [5.942, 1.275, 8.317], [7.224, 3.516, 11.351], [10.173, 9.781, 5.722], [5.988, 10.392, 9.171], [8.738, 3.546, 5.562], [5.033, 10.457, 10.44], [0.667, 8.96, 8.287], [5.921, 3.65, 12.347], [1.205, 9.452, 12.407], [4.037, 0.868, 12.519], [4.084, 3.517, 17.328], [2.082, 4.426, 22.332], [9.079, 4.42, 22.338], [0.33, 0.284, 22.04], [0.336, 7.009, 23.433], [7.148, 8.682, 19.646], [5.82, 7.093, 19.993], [7.334, 5.535, 22.053], [1.146, 6.28, 16.938], [7.334, 0.286, 22.047], [5.585, 5.866, 23.864], [0.315, 3.006, 21.849], [3.832, 1.756, 23.433], [10.422, 6.221, 15.495], [2.08, 0.616, 23.85], [7.158, 4.127, 18.089], [5.579, 3.054, 23.818], [2.594, 9.659, 19.913], [2.091, 8.309, 23.796], [3.85, 8.258, 21.845], [0.327, 1.758, 23.432], [5.801, 4.364, 20.228], [3.84, 7.012, 23.433], [1.214, 0.278, 17.192], [9.086, 8.307, 23.81], [6.334, 8.876, 15.713], [2.086, 5.87, 23.856], [2.074, 3.056, 23.799], [5.586, 9.671, 22.329], [1.802, 9.018, 18.08], [9.082, 0.611, 23.858], [3.835, 0.286, 22.038], [5.59, 8.308, 23.808], [6.488, 0.112, 16.543], [6.121, 5.755, 18.513], [5.585, 4.42, 22.341], [0.175, 5.237, 18.386], [3.835, 7.593, 19.826], [5.18, 5.943, 16.647], [7.395, 2.979, 19.628], [5.577, 0.611, 23.856], [5.34, 9.458, 20.358], [1.895, 7.224, 19.206], [7.33, 1.758, 23.44], [6.593, 10.246, 18.5], [9.081, 9.67, 22.331], [3.999, 8.666, 18.098], [9.089, 5.864, 23.862], [3.84, 3.007, 21.852], [4.039, 5.626, 18.985], [3.838, 5.533, 22.048], [2.65, 1.852, 17.03], [8.992, 9.175, 20.191], [5.595, 1.957, 19.532], [4.384, 0.576, 16.996], [9.073, 3.054, 23.816], [7.328, 3.004, 21.855], [2.084, 9.675, 22.325], [7.671, 7.212, 18.313], [0.332, 5.532, 22.047], [3.962, 3.58, 19.588], [2.059, 4.109, 20.207], [0.236, 3.55, 19.413], [2.649, 2.319, 15.184], [6.659, 1.433, 15.147], [2.157, 8.006, 16.331], [4.492, 0.263, 19.094], [8.576, 10.476, 16.569], [0.33, 8.257, 21.847], [7.338, 7.011, 23.44], [9.962, 1.376, 16.962], [7.34, 8.256, 21.85], [10.008, 2.054, 15.166], [9.154, 2.161, 18.771], [8.479, 0.402, 13.894], [3.458, 2.559, 10.926], [4.279, 7.905, 15.51], [6.582, 10.49, 12.675], [0.493, 7.547, 13.537], [8.71, 8.052, 16.273], [9.295, 8.822, 14.269], [1.269, 3.75, 14.219], [3.093, 1.779, 19.09], [9.025, 4.356, 20.253], [0.944, 2.824, 17.632], [0.02, 8.02, 17.762], [2.683, 5.263, 15.916], [10.057, 7.023, 19.848], [8.455, 4.427, 11.828], [4.663, 1.927, 14.291]]}, "structure_after_r2SCAN": {"cell_angstrom": [10.5, 10.5, 29.0], "elements": "O O O O O O Si Si Si O O O Si O Si Si Si Si O O O O O Si O O O Si O O Si O O O Si O O O Si O O Si O O O O O Si Si O Si O O O O O Si O O Si O Si O Si Si Si O O Si O O O O Hf Hf O Hf Hf O O Hf O O O Hf O O O O O O O Hf O Hf O O O O O Hf Hf O O O Hf Hf Hf O Hf O Hf O O O Hf O Hf O O O O O Hf O O O O O Hf O O Hf O Hf O O O Hf O O Hf Hf O O O Pr Ca Pr O Pr Ca O Ca O O O O O Pr O Ca", "tags": "110011000000110100011000011101011011011011000001000010111000010101010111122221121222212121222121212221222112111121121212212111122212111111112212111111111111111111", "positions_angstrom": [[5.027, 4.351, 14.762], [3.288, 4.702, 10.241], [2.245, 6.961, 5.922], [9.739, 0.756, 5.136], [1.226, 1.313, 11.04], [7.593, 10.32, 9.612], [4.377, 3.445, 6.704], [8.325, 4.834, 6.484], [2.793, 5.748, 6.851], [3.972, 4.904, 6.072], [1.731, 2.239, 8.774], [9.006, 8.667, 5.464], [5.278, 10.262, 12.086], [4.713, 8.804, 12.636], [6.05, 4.673, 8.712], [8.514, 0.838, 10.45], [5.438, 9.182, 6.54], [8.047, 7.608, 6.261], [8.058, 1.578, 6.907], [3.423, 3.84, 12.883], [3.592, 7.278, 10.757], [2.16, 9.079, 7.673], [0.265, 2.458, 6.712], [9.608, 6.411, 8.495], [4.755, 3.789, 8.264], [6.909, 3.847, 9.8], [2.906, 7.27, 13.506], [0.62, 10.261, 11.228], [3.973, 8.956, 5.865], [0.241, 3.718, 10.473], [6.451, 1.424, 6.784], [9.599, 1.591, 9.459], [5.038, 6.168, 12.751], [10.213, 9.863, 7.343], [9.936, 4.946, 11.211], [0.295, 5.495, 12.425], [1.187, 9.284, 5.265], [5.5, 6.005, 9.413], [4.795, 4.612, 13.118], [9.506, 5.06, 7.597], [9.533, 6.041, 10.061], [4.345, 4.789, 16.211], [5.422, 9.258, 8.183], [1.712, 4.614, 7.322], [3.032, 2.526, 6.59], [6.487, 8.022, 6.134], [5.645, 2.652, 6.072], [3.846, 6.058, 9.671], [9.346, 2.083, 6.046], [3.34, 6.514, 8.163], [2.411, 8.58, 6.137], [6.914, 4.845, 7.331], [7.743, 1.979, 11.322], [8.411, 7.38, 7.87], [0.625, 9.537, 9.78], [9.497, 0.074, 11.523], [0.513, 2.252, 9.894], [0.404, 7.352, 8.266], [8.251, 6.157, 5.547], [1.647, 2.975, 7.345], [6.047, 0.08, 5.981], [3.986, 7.393, 12.318], [5.942, 1.275, 8.317], [7.259, 3.535, 11.339], [10.173, 9.781, 5.722], [6.015, 10.384, 9.168], [8.738, 3.546, 5.562], [5.072, 10.377, 10.443], [0.667, 8.96, 8.287], [5.98, 3.73, 12.331], [1.252, 9.468, 12.398], [4.307, 0.965, 12.518], [4.132, 3.586, 17.293], [2.073, 4.558, 22.265], [9.07, 4.552, 22.272], [0.321, 0.417, 21.974], [0.327, 7.142, 23.367], [7.146, 8.826, 19.604], [5.801, 7.249, 19.939], [7.324, 5.667, 21.987], [1.215, 6.333, 16.906], [7.324, 0.418, 21.981], [5.576, 5.998, 23.798], [0.306, 3.138, 21.783], [3.823, 1.889, 23.366], [10.711, 5.944, 15.347], [2.071, 0.749, 23.784], [7.173, 4.198, 18.044], [5.57, 3.186, 23.751], [2.642, 9.789, 19.773], [2.082, 8.442, 23.73], [3.84, 8.391, 21.778], [0.318, 1.89, 23.366], [5.811, 4.491, 20.172], [3.831, 7.144, 23.366], [1.174, 0.372, 17.124], [9.077, 8.439, 23.744], [6.316, 8.886, 15.718], [2.077, 6.002, 23.79], [2.065, 3.188, 23.733], [5.577, 9.803, 22.262], [1.792, 9.101, 17.959], [9.073, 0.744, 23.791], [3.826, 0.418, 21.972], [5.581, 8.44, 23.741], [6.414, 0.155, 16.446], [6.187, 5.852, 18.535], [5.576, 4.553, 22.274], [0.207, 5.329, 18.342], [3.83, 7.729, 19.747], [5.383, 6.0, 16.636], [7.391, 3.056, 19.581], [5.568, 0.743, 23.789], [5.326, 9.606, 20.291], [1.874, 7.361, 19.154], [7.32, 1.89, 23.374], [6.571, 10.356, 18.416], [9.072, 9.803, 22.264], [3.978, 8.716, 17.968], [9.08, 5.996, 23.795], [3.831, 3.139, 21.785], [4.053, 5.742, 18.908], [3.828, 5.666, 21.982], [2.591, 1.955, 16.994], [8.991, 9.317, 20.125], [5.574, 2.073, 19.507], [4.344, 0.703, 16.909], [9.064, 3.187, 23.749], [7.319, 3.136, 21.788], [2.075, 9.808, 22.258], [7.78, 7.282, 18.397], [0.323, 5.664, 21.981], [3.953, 3.7, 19.538], [2.052, 4.226, 20.147], [0.223, 3.651, 19.375], [2.536, 2.508, 15.182], [6.588, 1.375, 14.961], [2.106, 8.114, 16.199], [4.475, 0.4, 19.022], [8.515, 10.57, 16.497], [0.321, 8.389, 21.781], [7.329, 7.144, 23.373], [9.914, 1.467, 16.926], [7.33, 8.388, 21.783], [9.929, 2.12, 15.136], [9.136, 2.239, 18.765], [8.517, 0.39, 13.894], [3.507, 2.624, 10.979], [4.268, 7.823, 15.489], [6.807, 10.287, 12.485], [0.551, 7.577, 13.562], [8.606, 8.172, 16.288], [9.355, 8.822, 14.346], [1.157, 3.992, 14.244], [3.071, 1.911, 19.04], [9.014, 4.495, 20.188], [0.899, 2.911, 17.601], [0.024, 8.04, 17.625], [2.913, 5.513, 15.974], [10.044, 7.13, 19.765], [8.52, 4.402, 11.824], [4.554, 2.038, 14.346]]}, "notes_on_the_results": {"known_limit": "Where our DFT code holds a lanthanide's 4f shell in the core, it uses pslibrary's PAW files with an added f projector. That projector was set by agreement with VASP, so a repeat in VASP isn't wholly independent. "}, "run_times": ["melt and quench of 2 cells with the learned potential PET-MAD, 64 runs (162 atoms): 2,072 to 5,404 s each on 4 vCPUs (AMD EPYC, Intel Xeon).", "r²SCAN relaxation in our DFT code, 126 runs (162 atoms): 146 to 1,388 s each on 16 vCPUs (AMD EPYC, Intel Xeon).", "HSE06 single point in our DFT code, 4 runs (162 atoms): 453 to 1,267 s each on 16 vCPUs (AMD EPYC, Intel Xeon)."]}